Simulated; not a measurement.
{"material": "amorphous SiO₂/largely crystalline HfO₂ with an oxide layer of 50% Al and 50% Eu", "family": "dipole layers between amorphous silica and largely crystalline hafnia", "design": {"dopant": "Eu", "codopant": "Al", "share": 50}, "added_cations_1e14_per_cm2": {"Al": 3.63, "Eu": 3.63}, "method": "Learned potentials made this structure. NEP89 quenched the two films, and PET-MAD relaxed them, and then, with every mass set to 25 u, melted the middle of the stack at 5000 K, held it at 3200 K for 4.5 ps, cooled it to 1400 K in 9 ps and then to 100 K, and relaxed it. r²SCAN in VASP at 420 eV (PAW, Γ point, dipole correction) then relaxed it for up to 12 steps, towards 0.12 eV/Å. Atoms tagged 0 stayed where the potentials put them, and those tagged 2 moved as one body. A threshold shift is the vacuum step of a blank, which is the same stack with a layer of HfO₂, less this stack's. The learned potential is poor for open 4f shells, so it melted Y in place of Eu, and only the DFT relaxation tells the two apart. There Eu is trivalent, with its 4f electrons held in the core, so their levels are left out of the gap. Our DFT code has no PAW file of Eu, Gd or Yb with 4f in the core, so VASP calculated these cells. The undoped ones are our DFT code's.", "check_against_measurements": "This method missed its check: for six elements, differences between mean shifts were 0.32 V off, where 0.25 was allowed and predicting no change gives 0.44. That supports a large change's direction, and not its size. The other quantities are unchecked. Measured with Al alone, in other stacks: +40 mV for each 10¹⁴/cm² (Suarez-Segovia et al., IEEE Electron Device Letters), and +0.12 V for 0.56 nm of its oxide (Zheng et al., IEEE Transactions on Electron Devices, 2022). No measured shift was compared for Eu.", "limits": "There is no silicon channel, gate metal or fixed charge, and the layer was put at the interface by hand. The potentials have no explicit long-range electrostatics. PET-MAD's energies favour large dipoles more than r²SCAN's do, so it probably exaggerates differences between layers. The slab's free faces can set its gap. The melt's height is fixed by an assumed volume for each oxide, which the added thickness mostly repeats.", "note": "This is one small glass. Its step scatters from glass to glass by 0.6 to 1.2 V, depending on the layer, so only the mean of many is a prediction. A state's shares are of its weight inside VASP's PAW spheres, and another division would give other shares.", "zero_of_the_shifts": "The blank only adds HfO₂ to HfO₂, which should shift nothing, yet its vacuum step lies 0.26 ± 0.05 V from that of the stack with no layer, for an unknown cause. So the zero of these shifts is unsure by about that much, and those from the blank were mostly more negative than the measured ones. This layer's mean shift is negative from the blank and positive from the stack with no layer, so the calculation doesn't show which way it moves a threshold.", "threshold_shift_of_all_cells_V": {"mean": -0.202, "standard_error": 0.072, "cells": 128, "mean_from_the_stack_with_no_layer": 0.062}, "r2SCAN": {"vacuum_step_hafnia_less_silica_eV": -1.773, "slab_gap_eV": 3.368, "highest_filled_state_shares": {"O": 0.9, "Si": 0.0, "Hf": 0.02, "Al": 0.0, "Eu": 0.08}, "lowest_empty_state_shares": {"O": 0.18, "Si": 0.0, "Hf": 0.82, "Al": 0.0, "Eu": 0.0}, "threshold_shift_V": 0.434, "largest_force_left_eV_per_angstrom": 0.567, "dopants": {"Al": {"effective_coordination_number": 3.95, "oxygen_bond_angstrom": 1.773, "share_of_its_oxygens_on_Si": 0.73, "share_of_its_oxygens_on_Hf": 0.27}, "Eu": {"effective_coordination_number": 5.39, "oxygen_bond_angstrom": 2.314, "share_of_its_oxygens_on_Si": 0.5, "share_of_its_oxygens_on_Hf": 0.56}}, "Si_O_Si_bridges": 40, "oxygens_on_one_Si": 16, "O_O_bonds": 0}, "structure_from_the_learned_potentials": {"cell_angstrom": [10.5, 10.5, 29.0], "elements": "O Si O O O O Si O O O Si O O O Si O O Si O Si O Si O O O Si O Si Si O Si Si O O O O Si O O O O O Si O O O O O Si Si Si Si O O O O O O O O Si O O Si Si Si O O Si O Si O Hf O O O Hf Hf Hf O O O Hf Hf O O O Hf Hf O O Hf O O O O Hf O O Hf Hf Hf O O O O O O Hf O Hf O O O O O Hf O Hf Hf O Hf O Hf O O O O O O Hf O Hf O O O O O Hf Hf O O O O O Al Eu O O O O O Al Al Eu O Al Eu O O O Eu O O", "tags": "10101111011001011011101010001011110111000010000100101010010000010110110022222221112212211212111112211222112221112121212121212121221122121211121111111111111111111111", "positions_angstrom": [[6.648, 3.439, 13.565], [9.276, 6.598, 8.77], [1.28, 10.433, 10.406], [2.996, 5.014, 5.053], [7.236, 2.706, 10.938], [5.988, 6.473, 16.064], [1.368, 1.869, 12.752], [9.6, 9.266, 11.513], [1.563, 6.036, 6.784], [8.627, 6.296, 10.202], [10.303, 0.154, 11.157], [9.256, 2.443, 7.338], [2.486, 1.594, 8.778], [6.192, 1.238, 15.468], [8.118, 1.306, 7.227], [9.256, 1.067, 10.324], [1.327, 5.773, 13.613], [5.619, 5.34, 8.324], [3.823, 0.999, 10.772], [2.737, 0.36, 9.76], [7.08, 5.207, 12.003], [3.418, 9.474, 7.307], [1.258, 7.602, 11.887], [8.483, 7.932, 8.252], [4.437, 9.502, 12.361], [4.455, 5.193, 5.756], [5.246, 6.572, 5.394], [1.819, 4.564, 6.121], [6.042, 7.821, 17.015], [4.248, 5.209, 7.414], [4.012, 0.569, 12.295], [1.388, 3.782, 10.102], [0.856, 5.091, 10.952], [1.381, 2.613, 11.276], [0.328, 7.123, 8.717], [6.669, 7.771, 11.527], [5.899, 10.129, 15.098], [2.963, 4.1, 9.806], [0.644, 3.569, 8.625], [4.739, 2.2, 7.47], [10.146, 8.079, 6.342], [4.772, 8.794, 6.731], [7.76, 6.624, 11.509], [6.522, 4.073, 7.805], [7.016, 1.912, 6.193], [3.622, 9.763, 8.91], [6.17, 6.789, 7.852], [6.808, 0.11, 11.031], [5.922, 2.996, 6.714], [5.887, 7.631, 6.479], [7.618, 1.237, 10.251], [8.675, 8.676, 6.826], [4.898, 1.525, 13.172], [8.685, 10.321, 6.875], [0.029, 0.924, 12.637], [0.257, 4.085, 6.017], [2.465, 3.141, 6.642], [8.797, 6.832, 12.767], [2.119, 8.528, 7.16], [7.323, 1.287, 8.641], [10.026, 3.853, 7.471], [3.101, 0.407, 6.574], [5.366, 3.873, 5.454], [4.04, 4.814, 10.77], [0.922, 7.451, 7.223], [6.464, 3.669, 11.956], [4.872, 3.778, 11.689], [9.201, 5.213, 7.871], [1.652, 6.028, 12.061], [5.232, 5.452, 9.867], [3.167, 1.871, 7.322], [7.318, 8.254, 5.988], [9.75, 2.393, 22.417], [8.395, 9.396, 23.878], [3.144, 5.892, 23.888], [8.394, 5.892, 23.879], [9.762, 5.891, 22.411], [7.093, 4.14, 23.517], [9.762, 9.394, 22.409], [7.519, 0.688, 18.184], [8.938, 6.05, 15.739], [3.581, 4.57, 18.112], [1.848, 7.642, 23.518], [7.099, 7.643, 23.509], [2.112, 9.121, 18.509], [8.336, 0.656, 21.927], [5.945, 2.394, 23.946], [7.601, 2.19, 16.829], [6.976, 7.434, 20.172], [3.086, 4.135, 21.936], [7.034, 9.491, 20.13], [1.84, 0.644, 23.525], [1.534, 10.424, 15.361], [2.372, 8.015, 15.811], [8.452, 5.938, 19.963], [9.042, 1.528, 15.82], [2.897, 9.991, 16.741], [0.692, 2.393, 23.947], [5.615, 4.14, 22.133], [3.444, 2.437, 18.486], [1.568, 4.897, 18.334], [4.51, 5.893, 22.415], [0.366, 4.14, 22.134], [5.954, 5.898, 23.937], [4.624, 8.046, 17.774], [6.904, 2.023, 20.184], [3.098, 7.645, 21.933], [5.614, 0.647, 22.133], [4.498, 2.394, 22.424], [9.43, 2.345, 20.289], [5.528, 0.522, 19.609], [1.568, 4.583, 16.335], [5.955, 9.391, 23.939], [4.279, 9.887, 15.189], [5.625, 7.644, 22.121], [2.632, 1.841, 16.694], [7.093, 0.645, 23.516], [1.643, 3.152, 19.092], [4.509, 9.394, 22.417], [0.371, 8.188, 18.78], [3.136, 2.396, 23.906], [3.593, 7.802, 19.526], [8.337, 4.134, 21.929], [7.849, 3.726, 19.935], [0.703, 5.896, 23.942], [9.844, 9.402, 20.101], [3.144, 9.396, 23.889], [1.905, 6.675, 19.392], [0.366, 0.647, 22.134], [3.085, 0.656, 21.938], [5.308, 4.544, 17.09], [10.368, 6.194, 17.99], [1.841, 4.14, 23.524], [8.386, 2.394, 23.896], [4.185, 0.424, 18.133], [0.377, 7.643, 22.124], [5.446, 2.691, 17.698], [8.35, 7.645, 21.924], [8.569, 0.537, 19.868], [8.404, 5.625, 17.641], [6.532, 9.17, 16.278], [0.702, 9.39, 23.94], [5.089, 6.574, 20.117], [0.115, 8.441, 14.134], [3.262, 5.874, 11.713], [5.392, 2.532, 14.468], [7.376, 5.528, 14.412], [1.613, 2.797, 14.009], [6.7, 9.659, 13.787], [7.066, 4.068, 16.022], [4.432, 9.416, 20.346], [7.251, 7.46, 18.102], [6.246, 9.36, 12.102], [10.14, 7.983, 12.524], [0.663, 6.581, 15.506], [4.347, 2.057, 20.244], [2.424, 3.19, 15.52], [9.953, 10.143, 15.42], [2.476, 0.613, 12.878], [4.237, 3.611, 15.292], [10.142, 8.806, 17.125], [2.391, 8.938, 13.856], [8.732, 3.637, 18.071], [6.61, 4.911, 18.591]]}, "structure_after_r2SCAN": {"cell_angstrom": [10.5, 10.5, 29.0], "elements": "O Si O O O O Si O O O Si O O O Si O O Si O Si O Si O O O Si O Si Si O Si Si O O O O Si O O O O O Si O O O O O Si Si Si Si O O O O O O O O Si O O Si Si Si O O Si O Si O Hf O O O Hf Hf Hf O O O Hf Hf O O O Hf Hf O O Hf O O O O Hf O O Hf Hf Hf O O O O O O Hf O Hf O O O O O Hf O Hf Hf O Hf O Hf O O O O O O Hf O Hf O O O O O Hf Hf O O O O O Al Eu O O O O O Al Al Eu O Al Eu O O O Eu O O", "tags": "10101111011001011011101010001011110111000010000100101010010000010110110022222221112212211212111112211222112221112121212121212121221122121211121111111111111111111111", "positions_angstrom": [[6.843, 3.174, 13.481], [9.276, 6.598, 8.77], [1.346, 10.345, 10.377], [2.996, 5.014, 5.053], [7.424, 2.558, 10.91], [6.282, 6.055, 16.041], [1.5, 1.701, 12.73], [9.77, 9.084, 11.56], [1.563, 6.036, 6.784], [8.688, 6.22, 10.194], [10.388, 0.001, 11.161], [9.256, 2.443, 7.338], [2.486, 1.594, 8.778], [6.56, 0.878, 15.436], [8.118, 1.306, 7.227], [9.32, 0.82, 10.259], [1.463, 5.491, 13.61], [5.619, 5.34, 8.324], [3.885, 0.946, 10.787], [2.774, 0.358, 9.763], [7.195, 5.028, 11.974], [3.418, 9.474, 7.307], [1.426, 7.412, 11.962], [8.483, 7.932, 8.252], [4.564, 9.36, 12.301], [4.455, 5.193, 5.756], [5.246, 6.572, 5.394], [1.819, 4.564, 6.121], [6.396, 7.408, 16.962], [4.248, 5.209, 7.414], [4.126, 0.43, 12.285], [1.464, 3.673, 10.078], [0.951, 4.983, 10.934], [1.497, 2.517, 11.277], [0.328, 7.123, 8.717], [6.756, 7.59, 11.53], [6.204, 9.796, 15.077], [3.042, 3.989, 9.774], [0.644, 3.569, 8.625], [4.739, 2.2, 7.47], [10.146, 8.079, 6.342], [4.772, 8.794, 6.731], [7.857, 6.463, 11.533], [6.522, 4.073, 7.805], [7.016, 1.912, 6.193], [3.622, 9.763, 8.91], [6.17, 6.789, 7.852], [6.876, -0.039, 10.981], [5.922, 2.996, 6.714], [5.887, 7.631, 6.479], [7.699, 1.087, 10.217], [8.675, 8.676, 6.826], [5.006, 1.323, 13.23], [8.685, 10.321, 6.875], [0.122, 0.832, 12.586], [0.257, 4.085, 6.017], [2.465, 3.141, 6.642], [8.938, 6.641, 12.762], [2.119, 8.528, 7.16], [7.323, 1.287, 8.641], [10.026, 3.853, 7.471], [3.101, 0.407, 6.574], [5.366, 3.873, 5.454], [4.145, 4.637, 10.758], [0.922, 7.451, 7.223], [6.603, 3.487, 11.908], [5.022, 3.56, 11.583], [9.201, 5.213, 7.871], [1.782, 5.819, 12.081], [5.271, 5.405, 9.875], [3.167, 1.871, 7.322], [7.318, 8.254, 5.988], [10.17, 1.962, 22.347], [8.815, 8.966, 23.808], [3.564, 5.462, 23.817], [8.815, 5.462, 23.809], [10.183, 5.461, 22.34], [7.513, 3.71, 23.446], [10.182, 8.964, 22.339], [8.533, 0.211, 17.841], [9.268, 5.642, 15.816], [3.99, 4.117, 18.129], [2.268, 7.212, 23.447], [7.52, 7.213, 23.439], [2.532, 8.659, 18.554], [8.756, 0.226, 21.857], [6.365, 1.964, 23.875], [8.094, 1.833, 16.711], [7.384, 7.077, 20.12], [3.506, 3.705, 21.866], [7.458, 9.127, 19.98], [2.26, 0.214, 23.454], [1.784, 10.059, 15.486], [2.747, 7.689, 15.777], [8.864, 5.578, 19.928], [9.479, 1.371, 15.551], [3.23, 9.546, 16.734], [1.112, 1.962, 23.877], [6.035, 3.71, 22.062], [3.853, 1.997, 18.434], [1.998, 4.437, 18.35], [4.93, 5.463, 22.345], [0.787, 3.71, 22.064], [6.375, 5.468, 23.867], [4.998, 7.669, 17.74], [7.382, 1.481, 19.904], [3.519, 7.215, 21.863], [6.034, 0.216, 22.063], [4.918, 1.964, 22.354], [9.839, 1.933, 20.237], [5.845, 0.093, 19.629], [1.962, 4.202, 16.365], [6.376, 8.961, 23.869], [4.591, 9.571, 15.204], [6.045, 7.214, 22.051], [3.042, 1.468, 16.659], [7.513, 0.215, 23.446], [2.058, 2.682, 19.067], [4.93, 8.964, 22.347], [0.831, 7.685, 18.893], [3.556, 1.965, 23.835], [4.018, 7.351, 19.488], [8.757, 3.704, 21.858], [8.252, 3.252, 19.862], [1.123, 5.466, 23.871], [10.277, 8.949, 20.118], [3.564, 8.966, 23.819], [2.364, 6.205, 19.417], [0.786, 0.217, 22.064], [3.505, 0.226, 21.868], [5.711, 4.084, 17.09], [10.815, 5.728, 18.072], [2.262, 3.71, 23.453], [8.807, 1.964, 23.826], [4.559, -0.016, 18.13], [0.797, 7.213, 22.054], [5.868, 2.234, 17.708], [8.77, 7.215, 21.853], [9.045, 0.097, 19.755], [8.856, 5.272, 17.717], [6.879, 8.748, 16.181], [1.122, 8.96, 23.87], [5.526, 6.165, 20.047], [0.282, 8.193, 14.197], [3.391, 5.638, 11.779], [5.742, 2.219, 14.505], [7.696, 5.185, 14.4], [1.873, 2.546, 14.024], [6.902, 9.381, 13.7], [7.308, 3.586, 15.902], [4.862, 8.957, 20.316], [7.6, 7.047, 18.054], [6.357, 9.194, 12.04], [10.283, 7.796, 12.571], [0.982, 6.236, 15.588], [4.787, 1.648, 20.22], [2.786, 2.83, 15.509], [10.145, 9.77, 15.662], [2.571, 0.395, 12.84], [4.578, 3.278, 15.347], [10.602, 8.232, 17.237], [2.608, 8.688, 13.79], [9.149, 3.264, 18.006], [7.058, 4.459, 18.566]]}, "run_times": ["melt and quench of 2 cells with the learned potential PET-MAD, 64 runs (164 atoms): 2,429 to 6,359 s each on 4 vCPUs (AMD EPYC, Intel Xeon).", "r²SCAN relaxation in VASP, 128 runs (164 atoms): 1,006 to 4,947 s each on 16 vCPUs (AMD EPYC, Intel Xeon).", "HSE06 single point in VASP, 4 runs (164 atoms): 1,212 to 1,855 s each on 16 vCPUs (AMD EPYC)."]}